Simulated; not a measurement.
{"formula": "Ta2RuPtSn2", "space_group": "I-42d", "property": "Bader charges", "method": {"name": "r²SCAN, with Bader's analysis of the density", "program": "our DFT code", "known_error": "In our tests on over 100 crystals, our DFT code's and VASP's mean charges of an element differed by 0.01 e in the median, and by about 0.3 e at most, in perchlorates, where our DFT code's match a calculation with all the electrons."}, "notes": ["A Bader charge is not an oxidation state: in a salt it's usually smaller, and in an alloy it also counts how the atoms share the space.", "Our own script averages the atoms' charges, and gives any maximum of the density on a bond between two like atoms of a non-metal or metalloid to those atoms.", "The values leave out spin–orbit coupling.", "The remaining notes are on the crystal's structure and ground state.", "In an intermetallic compound, boride, carbide or silicide of a transition metal, the gap in r²SCAN can be too wide as well as too narrow."], "values": {"mean_charges_e": {"Ta": 1.39, "Ru": -1.41, "Pt": -1.87, "Sn": 0.25}, "mean_basin_volumes_Å3": {"Ta": 16.1, "Ru": 21.4, "Pt": 24.7, "Sn": 20.4}}, "structure": {"cell": {"a": 6.205, "c": 12.374}, "sites": [["Ta", "8d", 0.2424, 0.25, 0.125], ["Ru", "4a", 0, 0, 0], ["Pt", "4b", 0, 0, 0.5], ["Sn", "8d", 0.7547, 0.25, 0.125]], "relaxed_in": "r²SCAN", "starting_structure": "a calculated one from the Open Quantum Materials Database"}, "ground_state": {"method": "r²SCAN", "program": "our DFT code", "energy_above_hull_meV_per_atom": 0, "magnetic_order": "none"}, "run_times": {"this_property": ["Our DFT code, r²SCAN single point with Bader charges (12 atoms, 144 k-points): 52 s on 4 vCPUs (AMD EPYC)."]}}